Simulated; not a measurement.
{"formula": "Pu3SnC", "space_group": "Pm-3m", "property": "Bader charges", "method": {"name": "r²SCAN, with Bader's analysis of the density", "program": "our DFT code", "known_error": "In our tests on over 100 crystals, our DFT code's and VASP's mean charges of an element differed by 0.01 e in the median, and by about 0.3 e at most, in perchlorates, where our DFT code's match a calculation with all the electrons."}, "notes": ["A Bader charge is not an oxidation state: in a salt it's usually smaller, and in an alloy it also counts how the atoms share the space.", "Our own script averages the atoms' charges, and gives any maximum of the density on a bond between two like atoms of a non-metal or metalloid to those atoms.", "Electrons between the atoms, as in an electride, count as an atom's unless the density has a maximum there.", "The values leave out spin–orbit coupling.", "The remaining notes are on the crystal's structure and ground state.", "A partly filled 5f shell has several states in r²SCAN, and a calculation can end in one that is up to 0.1 eV per atom above the lowest, with another gap and another ranking of the magnetic orders. In our tests, r²SCAN's volumes for metals with moments on plutonium ran from 6% too small to 10% too large.", "The ground state's moments on plutonium are the spins alone, without the orbital moments that spin–orbit coupling brings. The real moments on plutonium, and their order, may be quite different, and in many such metals they vanish.", "DFT can miss strong correlation in the 5f bands of plutonium, so the real states at the Fermi level may be quite different.", "r²SCAN can give a metal moments that are too large, or that the real one lacks, and can choose the wrong order."], "caution": "The crystal's structure or ground state is in some doubt; see the notes after the results.", "values": {"mean_charges_e": {"Pu": 1.15, "Sn": -1.64, "C": -1.82}, "mean_basin_volumes_Å3": {"Pu": 22.6, "Sn": 37.2, "C": 13.5}}, "structure": {"cell": {"a": 4.914}, "sites": [["Pu", "3c", 0, 0.5, 0.5], ["Sn", "1a", 0, 0, 0], ["C", "1b", 0.5, 0.5, 0.5]], "relaxed_in": "r²SCAN", "starting_structure": "a calculated one from the Open Quantum Materials Database"}, "ground_state": {"method": "r²SCAN", "program": "our DFT code", "energy_above_hull_meV_per_atom": 0, "magnetic_order": "ferromagnetic"}, "notes_on_the_results": {"notes": ["The remaining notes are on the crystal's structure and ground state.", "Spin–orbit coupling takes the ground state's density of states at the Fermi level from 1.11 to 1.40 per eV per atom. So large a change may come from a sharp peak, and is then unreliable."]}, "run_times": {"this_property": ["Our DFT code, r²SCAN single point with Bader charges (5 atoms, 686 k-points, spin-polarised): 45 s on 4 vCPUs (Intel Xeon)."]}}